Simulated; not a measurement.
{"pair": "Si–Sn", "atomic_numbers": [14, 50], "series": ["Short-range repulsion between Si and another atom", "Short-range repulsion between Sn and another atom"], "about": "The energy of two neutral atoms as they're pushed together, over that of the separate atoms in the same method. It sets how an ion scatters and slows in plasma etching, sputtering and implantation. Each value is that of the lowest electronic state found with the nuclei at rest. A real collision can be too fast to stay in that state, and can eject electrons, and in a solid the neighbours change the last few eV.", "method": "All-electron calculations in PySCF, spin-unrestricted, with scalar relativity (spin-free X2C), Gaussian nuclei, density fitting and no spin–orbit coupling. The basis is Dyall's uncontracted all-electron triple-zeta one, to which we added even-tempered diffuse functions, and d and f functions in its gaps. It has no counterpoise correction. Of the functionals, r²SCAN is the main one, and only ωB97M-V has a term for dispersion.", "search": "At each distance r²SCAN searched the spins and the numbers of filled σ, π, δ and φ orbitals, in the like double-zeta basis, with real orbitals and the symmetry C2v. It moved one electron at a time, tried the neighbouring distances' configurations and orbitals, and tried opposite spins on the two atoms. The other methods ranked up to twelve of its configurations within 2 eV of its lowest, in that basis. Its own lowest few and each of theirs were then run in the triple-zeta basis, where each method gives its lowest. They all start from r²SCAN's orbitals, so they can miss a state that it puts higher or lacks, as where Hartree–Fock would part the two spins further, or slide into another of the same symmetry. No solution's stability was tested, so one may be a saddle point, and too high. For each free atom, up to eight within 2 eV were run in every method. A d-block atom was also run from every high-spin filling of its s and d orbitals, and of their hybrids. Under about 100 eV, Hartree–Fock then made a like search of its own for the pair, and gives the lower of its two results. MP2 and CCSD(T) weren't run on that search's states.", "correlated_methods": "CCSD(T) is unrestricted MP2 in the triple-zeta basis, plus the difference between CCSD(T) and MP2 in the double-zeta one, without its highest empty orbitals. For the pair it's the lowest over the configurations that are lowest in r²SCAN, ωB97M-V or MP2. A run with an amplitude over 0.6 has broken down, and isn't counted, for the pair or for an atom. CCSD(T) also needs the same Hartree–Fock determinant in both bases. So under 100 eV it isn't given where a jump in the difference between their MP2 correlation energies suggests otherwise, as at about 0.2% of points. MP2 and CCSD(T) correlate the outer 34 of the 64 electrons, and are given only at distances where a gap still lies between those and the rest. In MP2 tests of four heavy pairs that freeze shallow shells, that raised the repulsion by up to 4% at 20 to 110 eV, and by up to 16% at a few eV.", "formulas": "ZBL, Kr–C and Molière aren't calculations of this pair. They're the general screened Coulomb formulas that simulators of sputtering and implantation use, with the last two on Firsov's screening length, as in SDTrimSP's manual (Mutzke et al., report IPP 2019-02).", "numerical_checks": "A sample of 89 pairs was searched again, about twice as widely. Atoms with open d shells are the hardest to search, and there is one such atom in 39 of those pairs, and two in 14. Of the sample's 1845 distances, the second search was over 0.05 eV lower at 5 (at worst by 0.08 eV, for Mg–La at 2.2 Å, or 4% of its energy of 2.11 eV), and the first at 4 (at worst by 0.12 eV, for Br–Zr at 2 Å, or 7.1% of its energy of -1.67 eV). At 24 test geometries of 12 pairs, a much finer grid, exact integrals on the same density, and dropping fewer nearly dependent functions each moved r²SCAN's repulsion by at most 0.004 eV, and at most 0.7%.", "lab_check": "This sort of pair hasn't been checked against measurements, which we have only for pairs of noble gases. Pairs of noble gases missed our check against 26 curves of 14 pairs, which were fitted to the scattering of fast beams between 1954 and 1974, and mostly come from one review (Leonas, Sov. Phys. Usp. 15, 266 (1973)). At the middles of those curves, from 0.4 to 78 eV, r²SCAN's closest approach is off by a mean 5.4% (the mark was 5%, the signed mean is +3.7% and the worst 13%), CCSD(T)'s by 5.4% and the ZBL formula's by 9.7%. In its changes between pairs, of a mean 0.61 Å, r²SCAN is off by 21% (the mark was a third), with the right sign in 219 of the 222 over 0.1 Å.", "doubts": ["Some of these results are doubtful; see the notes after them."], "free_atoms_in_r²SCAN": {"Si": {"spin": 2, "highest_filled_level_eV": -4.9}, "Sn": {"spin": 2, "highest_filled_level_eV": -4.41}}, "energies_eV": [{"distance_Å": 0.25, "r²SCAN": 7536.4, "LDA": 7516.9, "PBE0": 7533.1, "ωB97M-V": 7537.1, "Hartree–Fock": 7550.7, "MP2": 7540.2, "CCSD(T)": 7541.9, "ZBL": 7581.7, "Kr–C": 7444.9, "Molière": 7419.3}, {"distance_Å": 0.3, "r²SCAN": 5019.4, "LDA": 5002.9, "PBE0": 5016.9, "ωB97M-V": 5020.5, "Hartree–Fock": 5032.2, "MP2": 5022.9, "CCSD(T)": 5024.4, "ZBL": 4938.3, "Kr–C": 4882.2, "Molière": 5028.1}, {"distance_Å": 0.35, "r²SCAN": 3489.9, "LDA": 3475.8, "PBE0": 3488.0, "ωB97M-V": 3490.9, "Hartree–Fock": 3502.0, "MP2": 3493.1, "CCSD(T)": 3494.4, "ZBL": 3355.8, "Kr–C": 3333.4, "Molière": 3566.8}, {"distance_Å": 0.4, "r²SCAN": 2457.7, "LDA": 2446.0, "PBE0": 2456.1, "ωB97M-V": 2458.4, "Hartree–Fock": 2467.2, "MP2": 2459.4, "CCSD(T)": 2460.4, "ZBL": 2357.2, "Kr–C": 2346.8, "Molière": 2613.2}, {"distance_Å": 0.45, "r²SCAN": 1772.0, "LDA": 1762.1, "PBE0": 1770.6, "ωB97M-V": 1772.5, "Hartree–Fock": 1779.0, "MP2": 1772.4, "CCSD(T)": 1773.3, "ZBL": 1700.5, "Kr–C": 1693.3, "Molière": 1959.9}, {"distance_Å": 0.5, "r²SCAN": 1309.4, "LDA": 1300.1, "PBE0": 1308.3, "ωB97M-V": 1309.9, "Hartree–Fock": 1316.3, "MP2": 1309.1, "CCSD(T)": 1310.7, "ZBL": 1253.9, "Kr–C": 1246.8, "Molière": 1495.6}, {"distance_Å": 0.6, "r²SCAN": 767.0, "LDA": 760.0, "PBE0": 766.2, "ωB97M-V": 767.6, "Hartree–Fock": 773.4, "MP2": 767.3, "CCSD(T)": 768.2, "ZBL": 717.8, "Kr–C": 710.2, "Molière": 903.4}, {"distance_Å": 0.7, "r²SCAN": 472.5, "LDA": 466.5, "PBE0": 472.0, "ωB97M-V": 473.0, "Hartree–Fock": 479.5, "MP2": 472.2, "CCSD(T)": 473.4, "ZBL": 432.9, "Kr–C": 425.8, "Molière": 564.3}, {"distance_Å": 0.8, "r²SCAN": 286.9, "LDA": 282.3, "PBE0": 286.6, "ωB97M-V": 287.2, "Hartree–Fock": 291.9, "MP2": 286.3, "CCSD(T)": 287.3, "ZBL": 271.4, "Kr–C": 265.5, "Molière": 360.5}, {"distance_Å": 0.9, "r²SCAN": 175.4, "LDA": 172.0, "PBE0": 175.4, "ωB97M-V": 175.8, "Hartree–Fock": 179.4, "MP2": 174.7, "CCSD(T)": 175.6, "ZBL": 175.3, "Kr–C": 170.5, "Molière": 234.2}, {"distance_Å": 1.0, "r²SCAN": 110.1, "LDA": 107.3, "PBE0": 110.2, "ωB97M-V": 110.4, "Hartree–Fock": 113.5, "MP2": 109.4, "CCSD(T)": 110.1, "ZBL": 116.0, "Kr–C": 112.0, "Molière": 154.1}, {"distance_Å": 1.1, "r²SCAN": 70.94, "LDA": 68.65, "PBE0": 71.11, "ωB97M-V": 71.2, "Hartree–Fock": 74.15, "MP2": 70.26, "CCSD(T)": 70.97, "ZBL": 78.37, "Kr–C": 74.84, "Molière": 102.4}, {"distance_Å": 1.2, "r²SCAN": 46.6, "LDA": 44.59, "PBE0": 46.79, "ωB97M-V": 46.82, "Hartree–Fock": 49.73, "MP2": 45.95, "CCSD(T)": 46.65, "ZBL": 53.91, "Kr–C": 50.7, "Molière": 68.64}, {"distance_Å": 1.3, "r²SCAN": 30.8, "LDA": 28.97, "PBE0": 30.99, "ωB97M-V": 30.98, "Hartree–Fock": 33.9, "MP2": 30.19, "CCSD(T)": 30.85, "ZBL": 37.7, "Kr–C": 34.72, "Molière": 46.32}, {"distance_Å": 1.4, "r²SCAN": 20.15, "LDA": 18.46, "PBE0": 20.34, "ωB97M-V": 20.33, "Hartree–Fock": 23.25, "MP2": 19.59, "CCSD(T)": 20.23, "ZBL": 26.75, "Kr–C": 23.98, "Molière": 31.45}, {"distance_Å": 1.5, "r²SCAN": 12.81, "LDA": 11.23, "PBE0": 12.99, "ωB97M-V": 12.99, "Hartree–Fock": 15.88, "MP2": 12.28, "CCSD(T)": 12.89, "ZBL": 19.25, "Kr–C": 16.68, "Molière": 21.46}, {"distance_Å": 1.6, "r²SCAN": 7.706, "LDA": 6.219, "PBE0": 7.875, "ωB97M-V": 7.899, "Hartree–Fock": 10.68, "MP2": 7.2, "CCSD(T)": 7.764, "ZBL": 14.03, "Kr–C": 11.66, "Molière": 14.71}, {"distance_Å": 1.8, "r²SCAN": 1.773, "LDA": 0.459, "PBE0": 1.932, "ωB97M-V": 2.005, "Hartree–Fock": 4.429, "MP2": 1.31, "CCSD(T)": 1.779, "ZBL": 7.705, "Kr–C": 5.785, "Molière": 6.991}, {"distance_Å": 2.0, "r²SCAN": -1.09, "LDA": -1.967, "PBE0": -0.949, "ωB97M-V": -0.801, "Hartree–Fock": 1.004, "MP2": -1.198, "CCSD(T)": -0.833, "ZBL": 4.401, "Kr–C": 2.91, "Molière": 3.364}, {"distance_Å": 2.2, "r²SCAN": -2.413, "LDA": -3.197, "PBE0": -2.266, "ωB97M-V": -2.08, "Hartree–Fock": -0.527, "MP2": -2.252, "CCSD(T)": -2.147, "ZBL": 2.595, "Kr–C": 1.479, "Molière": 1.635}], "closest_approach": {"about": "The turning point of a head-on collision with that energy in the centre-of-mass frame, by interpolating each method's energies.", "values": [{"energy_eV": 1, "distance_Å": {"r²SCAN": 1.841, "LDA": 1.771, "PBE0": 1.85, "ωB97M-V": 1.856, "Hartree–Fock": 2.0, "MP2": 1.818, "CCSD(T)": 1.846, "ZBL": 2.586, "Kr–C": 2.317, "Molière": 2.338}, "formulas'_errors_in_%_of_r²SCAN's_distance": {"ZBL": 40.5, "Kr–C": 25.8, "Molière": 27.0}, "of_the_methods_but_Hartree–Fock": {"spread_in_%_of_r²SCAN's_distance": 4.6, "against_ZBL": "all stop the atoms closer together"}}, {"energy_eV": 3, "distance_Å": {"r²SCAN": 1.745, "LDA": 1.691, "PBE0": 1.751, "ωB97M-V": 1.754, "Hartree–Fock": 1.868, "MP2": 1.723, "CCSD(T)": 1.743, "ZBL": 2.144, "Kr–C": 1.991, "Molière": 2.032}, "formulas'_errors_in_%_of_r²SCAN's_distance": {"ZBL": 22.9, "Kr–C": 14.1, "Molière": 16.5}, "of_the_methods_but_Hartree–Fock": {"spread_in_%_of_r²SCAN's_distance": 3.6, "against_ZBL": "all stop the atoms closer together"}}, {"energy_eV": 10, "distance_Å": {"r²SCAN": 1.55, "LDA": 1.521, "PBE0": 1.554, "ωB97M-V": 1.554, "Hartree–Fock": 1.616, "MP2": 1.54, "CCSD(T)": 1.552, "ZBL": 1.711, "Kr–C": 1.644, "Molière": 1.703}, "formulas'_errors_in_%_of_r²SCAN's_distance": {"ZBL": 10.4, "Kr–C": 6.0, "Molière": 9.9}, "of_the_methods_but_Hartree–Fock": {"spread_in_%_of_r²SCAN's_distance": 2.1, "against_ZBL": "all stop the atoms closer together"}}, {"energy_eV": 30, "distance_Å": {"r²SCAN": 1.306, "LDA": 1.292, "PBE0": 1.308, "ωB97M-V": 1.308, "Hartree–Fock": 1.332, "MP2": 1.302, "CCSD(T)": 1.307, "ZBL": 1.366, "Kr–C": 1.339, "Molière": 1.412}, "formulas'_errors_in_%_of_r²SCAN's_distance": {"ZBL": 4.6, "Kr–C": 2.5, "Molière": 8.1}, "of_the_methods_but_Hartree–Fock": {"spread_in_%_of_r²SCAN's_distance": 1.2, "against_ZBL": "all stop the atoms closer together"}}, {"energy_eV": 100, "distance_Å": {"r²SCAN": 1.021, "LDA": 1.016, "PBE0": 1.022, "ωB97M-V": 1.022, "Hartree–Fock": 1.029, "MP2": 1.02, "CCSD(T)": 1.021, "ZBL": 1.037, "Kr–C": 1.028, "Molière": 1.106}, "formulas'_errors_in_%_of_r²SCAN's_distance": {"ZBL": 1.6, "Kr–C": 0.6, "Molière": 8.3}, "of_the_methods_but_Hartree–Fock": {"spread_in_%_of_r²SCAN's_distance": 0.6, "against_ZBL": "all stop the atoms closer together"}}, {"energy_eV": 300, "distance_Å": {"r²SCAN": 0.791, "LDA": 0.788, "PBE0": 0.791, "ωB97M-V": 0.791, "Hartree–Fock": 0.794, "MP2": 0.791, "CCSD(T)": 0.791, "ZBL": 0.778, "Kr–C": 0.773, "Molière": 0.842}, "formulas'_errors_in_%_of_r²SCAN's_distance": {"ZBL": -1.6, "Kr–C": -2.2, "Molière": 6.5}, "of_the_methods_but_Hartree–Fock": {"spread_in_%_of_r²SCAN's_distance": 0.4, "against_ZBL": "all stop the atoms farther apart"}}, {"energy_eV": 1000, "distance_Å": {"r²SCAN": 0.549, "LDA": 0.547, "PBE0": 0.549, "ωB97M-V": 0.549, "Hartree–Fock": 0.55, "MP2": 0.549, "CCSD(T)": 0.549, "ZBL": 0.539, "Kr–C": 0.538, "Molière": 0.579}, "formulas'_errors_in_%_of_r²SCAN's_distance": {"ZBL": -1.7, "Kr–C": -2.0, "Molière": 5.6}, "of_the_methods_but_Hartree–Fock": {"spread_in_%_of_r²SCAN's_distance": 0.3, "against_ZBL": "all stop the atoms farther apart"}}, {"energy_eV": 3000, "distance_Å": {"r²SCAN": 0.3713, "LDA": 0.3707, "PBE0": 0.3712, "ωB97M-V": 0.3713, "Hartree–Fock": 0.3718, "MP2": 0.3714, "CCSD(T)": 0.3714, "ZBL": 0.3654, "Kr–C": 0.3646, "Molière": 0.3773}, "formulas'_errors_in_%_of_r²SCAN's_distance": {"ZBL": -1.6, "Kr–C": -1.8, "Molière": 1.6}, "of_the_methods_but_Hartree–Fock": {"spread_in_%_of_r²SCAN's_distance": 0.2, "against_ZBL": "all stop the atoms farther apart"}}]}, "momentum_transfer_cross_section": {"about": "The classical scattering integral of 1 − cos θ over the impact area, at that energy in the centre-of-mass frame, by our own quadrature. A calculated curve counts only where it's positive, so the pair's attraction is left out. The nuclear stopping is the energy that the moving atom loses to one at rest, integrated over the impact area, and so is that area times half its loss in a head-on collision. It's for the elements' mean masses, and leaves out electronic stopping.", "values": [{"energy_eV": 100, "area_Å²": {"r²SCAN": 3.86, "LDA": 3.81, "PBE0": 3.86, "ωB97M-V": 3.87, "Hartree–Fock": 3.93, "MP2": 3.85, "CCSD(T)": 3.86, "ZBL": 4.01, "Kr–C": 3.92, "Molière": 4.48}, "formulas'_errors_in_%_of_r²SCAN's_area": {"ZBL": 3.7, "Kr–C": 1.6, "Molière": 16.0}, "nuclear_stopping": {"Si on Sn": {"energy_in_the_laboratory_eV": 124, "eV_Å²": {"r²SCAN": 148.0, "ZBL": 153.0}}, "Sn on Si": {"energy_in_the_laboratory_eV": 523, "eV_Å²": {"r²SCAN": 624.0, "ZBL": 648.0}}}}, {"energy_eV": 300, "area_Å²": {"r²SCAN": 2.35, "LDA": 2.33, "PBE0": 2.35, "ωB97M-V": 2.35, "Hartree–Fock": 2.37, "MP2": 2.35, "CCSD(T)": 2.35, "ZBL": 2.32, "Kr–C": 2.3, "Molière": 2.71}, "formulas'_errors_in_%_of_r²SCAN's_area": {"ZBL": -1.2, "Kr–C": -2.3, "Molière": 15.1}, "nuclear_stopping": {"Si on Sn": {"energy_in_the_laboratory_eV": 371, "eV_Å²": {"r²SCAN": 270.0, "ZBL": 267.0}}, "Sn on Si": {"energy_in_the_laboratory_eV": 1568, "eV_Å²": {"r²SCAN": 1140.0, "ZBL": 1130.0}}}}, {"energy_eV": 1000, "area_Å²": {"r²SCAN": 1.23, "LDA": 1.22, "PBE0": 1.23, "ωB97M-V": 1.23, "Hartree–Fock": 1.23, "MP2": 1.23, "CCSD(T)": 1.23, "ZBL": 1.17, "Kr–C": 1.16, "Molière": 1.37}, "formulas'_errors_in_%_of_r²SCAN's_area": {"ZBL": -4.8, "Kr–C": -5.4, "Molière": 11.7}, "nuclear_stopping": {"Si on Sn": {"energy_in_the_laboratory_eV": 1237, "eV_Å²": {"r²SCAN": 469.0, "ZBL": 447.0}}, "Sn on Si": {"energy_in_the_laboratory_eV": 5227, "eV_Å²": {"r²SCAN": 1980.0, "ZBL": 1890.0}}}}, {"energy_eV": 3000, "area_Å²": {"r²SCAN": 0.584, "LDA": 0.581, "PBE0": 0.583, "ωB97M-V": 0.584, "Hartree–Fock": 0.585, "MP2": 0.584, "CCSD(T)": 0.584, "ZBL": 0.564, "Kr–C": 0.562, "Molière": 0.629}, "formulas'_errors_in_%_of_r²SCAN's_area": {"ZBL": -3.4, "Kr–C": -3.7, "Molière": 7.8}, "nuclear_stopping": {"Si on Sn": {"energy_in_the_laboratory_eV": 3710, "eV_Å²": {"r²SCAN": 670.0, "ZBL": 647.0}}, "Sn on Si": {"energy_in_the_laboratory_eV": 15680, "eV_Å²": {"r²SCAN": 2830.0, "ZBL": 2730.0}}}}]}, "electronic_states": {"about": "In r²SCAN. The screening is the energy as a share of the bare nuclei's repulsion. The spin is the excess of electrons with one spin over those with the other, or 2S. Where S² is well over S(S + 1), the determinant mixes several spin states, and its spin needn't be the true ground state's. Other methods' spins are given where their lowest configuration's differs. A dipole is positive if the second atom's end is. The next configuration's energy is over the lowest's, and is given only where one that was run lies within 1 eV. It has to differ in its numbers of σ, π, δ or φ electrons, or of doubly filled orbitals.", "values": [{"distance_Å": 0.25, "screening": 0.187, "electrons": "24 σ, 28 π, 12 δ", "spin": 0, "S²": 0.0, "highest_filled_level_eV": -5.83, "dipole_D": -2.17, "starts_tried": 10}, {"distance_Å": 0.3, "screening": 0.149, "electrons": "26 σ, 28 π, 10 δ", "spin": 2, "S²": 2.01, "highest_filled_level_eV": -7.1, "dipole_D": -0.63, "starts_tried": 14}, {"distance_Å": 0.35, "screening": 0.121, "electrons": "26 σ, 28 π, 10 δ", "spin": 2, "S²": 2.01, "highest_filled_level_eV": -4.08, "dipole_D": -1.33, "starts_tried": 21}, {"distance_Å": 0.4, "screening": 0.0975, "electrons": "26 σ, 28 π, 10 δ", "spin": 2, "S²": 2.01, "highest_filled_level_eV": -1.12, "dipole_D": -1.28, "next_configuration_eV": 0.84, "starts_tried": 19}, {"distance_Å": 0.45, "screening": 0.0791, "electrons": "27 σ, 28 π, 9 δ", "spin": 2, "S²": 2.0, "highest_filled_level_eV": -0.96, "dipole_D": 0.28, "spin_in_other_methods": {"LDA": 0}, "next_configuration_eV": 0.01, "starts_tried": 20}, {"distance_Å": 0.5, "screening": 0.065, "electrons": "27 σ, 29 π, 8 δ", "spin": 2, "S²": 2.0, "highest_filled_level_eV": -2.03, "dipole_D": -1.52, "spin_in_other_methods": {"LDA": 0, "MP2": 0, "CCSD(T)": 0}, "next_configuration_eV": 0.08, "starts_tried": 18}, {"distance_Å": 0.6, "screening": 0.0457, "electrons": "28 σ, 28 π, 8 δ", "spin": 2, "S²": 2.0, "highest_filled_level_eV": -2.53, "dipole_D": -0.12, "next_configuration_eV": 0.76, "starts_tried": 9}, {"distance_Å": 0.7, "screening": 0.0328, "electrons": "28 σ, 28 π, 8 δ", "spin": 0, "S²": 0.0, "highest_filled_level_eV": -5.33, "dipole_D": -1.19, "starts_tried": 6}, {"distance_Å": 0.8, "screening": 0.0228, "electrons": "28 σ, 28 π, 8 δ", "spin": 0, "S²": 0.0, "highest_filled_level_eV": -7.23, "dipole_D": -0.14, "starts_tried": 6}, {"distance_Å": 0.9, "screening": 0.0157, "electrons": "28 σ, 28 π, 8 δ", "spin": 0, "S²": 0.0, "highest_filled_level_eV": -7.57, "dipole_D": 0.02, "starts_tried": 5}, {"distance_Å": 1.0, "screening": 0.0109, "electrons": "28 σ, 28 π, 8 δ", "spin": 0, "S²": 0.0, "highest_filled_level_eV": -7.34, "dipole_D": 0.04, "starts_tried": 5}, {"distance_Å": 1.1, "screening": 0.00774, "electrons": "28 σ, 28 π, 8 δ", "spin": 0, "S²": 0.0, "highest_filled_level_eV": -7.09, "dipole_D": 0.07, "starts_tried": 5}, {"distance_Å": 1.2, "screening": 0.00555, "electrons": "28 σ, 28 π, 8 δ", "spin": 0, "S²": 0.0, "highest_filled_level_eV": -6.89, "dipole_D": 0.14, "starts_tried": 12}, {"distance_Å": 1.3, "screening": 0.00397, "electrons": "28 σ, 28 π, 8 δ", "spin": 0, "S²": 0.0, "highest_filled_level_eV": -6.69, "dipole_D": 0.22, "starts_tried": 13}, {"distance_Å": 1.4, "screening": 0.0028, "electrons": "28 σ, 28 π, 8 δ", "spin": 0, "S²": 0.0, "highest_filled_level_eV": -6.49, "dipole_D": 0.33, "starts_tried": 14}, {"distance_Å": 1.5, "screening": 0.00191, "electrons": "28 σ, 28 π, 8 δ", "spin": 0, "S²": 0.0, "highest_filled_level_eV": -6.28, "dipole_D": 0.43, "starts_tried": 16}, {"distance_Å": 1.6, "screening": 0.00122, "electrons": "28 σ, 28 π, 8 δ", "spin": 0, "S²": 0.0, "highest_filled_level_eV": -6.08, "dipole_D": 0.53, "starts_tried": 16}, {"distance_Å": 1.8, "screening": 0.000317, "electrons": "28 σ, 28 π, 8 δ", "spin": 0, "S²": 0.0, "highest_filled_level_eV": -5.71, "dipole_D": 0.69, "spin_in_other_methods": {"Hartree–Fock": 2}, "next_configuration_eV": 0.43, "starts_tried": 17}, {"distance_Å": 2.0, "screening": -0.000216, "electrons": "29 σ, 27 π, 8 δ", "spin": 2, "S²": 2.01, "highest_filled_level_eV": -5.36, "dipole_D": 0.63, "spin_in_other_methods": {"MP2": 0, "CCSD(T)": 0}, "next_configuration_eV": 0.31, "starts_tried": 29}, {"distance_Å": 2.2, "screening": -0.000527, "electrons": "29 σ, 27 π, 8 δ", "spin": 2, "S²": 2.01, "highest_filled_level_eV": -5.03, "dipole_D": 0.77, "next_configuration_eV": 0.34, "starts_tried": 27}]}, "convergence_with_the_basis": [{"distance_Å": 0.35, "r²SCAN_eV": {"double_zeta": 3526.8, "triple_zeta": 3489.9, "quadruple_zeta": 3485.4}, "triple_over_quadruple_in_%": 0.1}, {"distance_Å": 0.8, "r²SCAN_eV": {"double_zeta": 289.9, "triple_zeta": 286.9, "quadruple_zeta": 286.5}, "triple_over_quadruple_in_%": 0.1}, {"distance_Å": 1.3, "r²SCAN_eV": {"double_zeta": 31.31, "triple_zeta": 30.8, "quadruple_zeta": 30.7}, "triple_over_quadruple_in_%": 0.3}, {"distance_Å": 1.8, "r²SCAN_eV": {"double_zeta": 1.915, "triple_zeta": 1.773, "quadruple_zeta": 1.749}, "triple_over_quadruple_in_%": 1.4}], "against_VASP": {"about": "How close VASP's PAW files can come. These are other runs than those above: r²SCAN without spin and with Fermi smearing of 0.3 eV, for the pair and its atoms, so that both codes treat spin and occupations alike. The values are free energies. VASP had its PBE-made files, a cubic box of 11 Å and the stated cutoff. Its error is against PySCF with all electrons, and includes those of its frozen cores, its overlapping spheres, its cutoff and its box, and that of PySCF's basis. The box's reached 3.5% in tests with Cs, at 3 eV. VASP's error is given as a percentage only where the all-electron repulsion is over 3 eV. A null is a run that didn't converge or finish, as VASP's may not where its spheres overlap far.", "values": [{"distance_Å": 0.9, "all_electrons_eV": 175.4, "VASP_eV": {"Si and Sn at 400 eV": 101.5, "Si and Sn_d at 400 eV": 111.0, "Si_sv_GW and Sn_sv_GW at 900 eV": 203.5}, "error_in_%": {"Si and Sn at 400 eV": -42.1, "Si and Sn_d at 400 eV": -36.7, "Si_sv_GW and Sn_sv_GW at 900 eV": 16.0}}, {"distance_Å": 1.0, "all_electrons_eV": 110.0, "VASP_eV": {"Si and Sn at 400 eV": 76.26, "Si and Sn_d at 400 eV": 80.33, "Si_sv_GW and Sn_sv_GW at 900 eV": 122.5}, "error_in_%": {"Si and Sn at 400 eV": -30.7, "Si and Sn_d at 400 eV": -27.0, "Si_sv_GW and Sn_sv_GW at 900 eV": 11.3}}, {"distance_Å": 1.1, "all_electrons_eV": 70.88, "VASP_eV": {"Si and Sn at 400 eV": 56.64, "Si and Sn_d at 400 eV": 58.64, "Si_sv_GW and Sn_sv_GW at 900 eV": 76.13}, "error_in_%": {"Si and Sn at 400 eV": -20.1, "Si and Sn_d at 400 eV": -17.3, "Si_sv_GW and Sn_sv_GW at 900 eV": 7.4}}, {"distance_Å": 1.2, "all_electrons_eV": 46.53, "VASP_eV": {"Si and Sn at 400 eV": 41.4, "Si and Sn_d at 400 eV": 42.53, "Si_sv_GW and Sn_sv_GW at 900 eV": 48.51}, "error_in_%": {"Si and Sn at 400 eV": -11.0, "Si and Sn_d at 400 eV": -8.6, "Si_sv_GW and Sn_sv_GW at 900 eV": 4.2}}, {"distance_Å": 1.3, "all_electrons_eV": 30.73, "VASP_eV": {"Si and Sn at 400 eV": 29.54, "Si and Sn_d at 400 eV": 30.05, "Si_sv_GW and Sn_sv_GW at 900 eV": 31.4}, "error_in_%": {"Si and Sn at 400 eV": -3.9, "Si and Sn_d at 400 eV": -2.2, "Si_sv_GW and Sn_sv_GW at 900 eV": 2.2}}, {"distance_Å": 1.4, "all_electrons_eV": 20.08, "VASP_eV": {"Si and Sn at 400 eV": 20.32, "Si and Sn_d at 400 eV": 20.34, "Si_sv_GW and Sn_sv_GW at 900 eV": 20.33}, "error_in_%": {"Si and Sn at 400 eV": 1.2, "Si and Sn_d at 400 eV": 1.3, "Si_sv_GW and Sn_sv_GW at 900 eV": 1.2}}, {"distance_Å": 1.5, "all_electrons_eV": 12.73, "VASP_eV": {"Si and Sn at 400 eV": 13.26, "Si and Sn_d at 400 eV": 13.02, "Si_sv_GW and Sn_sv_GW at 900 eV": 12.82}, "error_in_%": {"Si and Sn at 400 eV": 4.2, "Si and Sn_d at 400 eV": 2.3, "Si_sv_GW and Sn_sv_GW at 900 eV": 0.7}}, {"distance_Å": 1.6, "all_electrons_eV": 7.585, "VASP_eV": {"Si and Sn at 400 eV": 8.026, "Si and Sn_d at 400 eV": 7.719, "Si_sv_GW and Sn_sv_GW at 900 eV": 7.61}, "error_in_%": {"Si and Sn at 400 eV": 5.8, "Si and Sn_d at 400 eV": 1.8, "Si_sv_GW and Sn_sv_GW at 900 eV": 0.3}}, {"distance_Å": 1.8, "all_electrons_eV": 1.455, "VASP_eV": {"Si and Sn at 400 eV": 1.637, "Si and Sn_d at 400 eV": 1.42, "Si_sv_GW and Sn_sv_GW at 900 eV": 1.445}}, {"distance_Å": 2.0, "all_electrons_eV": -1.483, "VASP_eV": {"Si and Sn at 400 eV": -1.415, "Si and Sn_d at 400 eV": -1.519, "Si_sv_GW and Sn_sv_GW at 900 eV": -1.495}}, {"distance_Å": 2.2, "all_electrons_eV": -2.756, "VASP_eV": {"Si and Sn at 400 eV": -2.735, "Si and Sn_d at 400 eV": -2.777, "Si_sv_GW and Sn_sv_GW at 900 eV": -2.768}}]}, "notes_on_the_results": {"doubts": ["At 0.45 Å the outermost electron's level is bound by under 1 eV, if at all, so the basis may hold it too tightly."]}, "run_times": ["a free atom's levels in PySCF, in r²SCAN and then Hartree–Fock, to choose its frozen core, 2 runs (1 atoms): 2 to 9 s each on 16 vCPUs (AMD EPYC).", "all-electron runs of a free atom in PySCF: a search of its configurations in r²SCAN, and then LDA, PBE0, ωB97M-V, Hartree–Fock, MP2 and CCSD(T), 2 runs (1 atoms): 12 to 44 s each on 16 vCPUs (AMD EPYC).", "all-electron runs of the pair at each distance in PySCF: a search of its configurations in r²SCAN, and then LDA, PBE0, ωB97M-V, Hartree–Fock, MP2 and CCSD(T) (2 atoms): 2,098 s on 32 vCPUs (AMD EPYC).", "a search of the pair's configurations, in all-electron Hartree–Fock in PySCF (2 atoms): 516 s on 16 vCPUs (AMD EPYC).", "a wider search of the pair's configurations, in all-electron r²SCAN in PySCF (2 atoms): 187 s on 32 vCPUs (AMD EPYC).", "all-electron r²SCAN single points without spin in PySCF, of the pair and its atoms (2 atoms): 78 s on 16 vCPUs (AMD EPYC)."]}